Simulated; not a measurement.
{"material": "amorphous SiO₂/largely crystalline HfO₂ with an oxide layer of 50% Dy and 50% In, at 3.6×10¹⁴ cations/cm²", "family": "thinner and thicker dipole layers between amorphous silica and largely crystalline hafnia", "design": {"dopant": "Dy", "codopant": "In", "share": 50, "cations": 4}, "added_cations_1e14_per_cm2": {"Dy": 1.81, "In": 1.81}, "method": "Learned potentials made this structure. NEP89 quenched the two films, and PET-MAD relaxed them, and then, with every mass set to 25 u, melted the middle of the stack at 5000 K, held it at 3200 K for 4.5 ps, cooled it to 1400 K in 9 ps and then to 100 K, and relaxed it. r²SCAN in our DFT code at 500 eV (PAW, Γ point, dipole correction) then relaxed it for up to 12 steps, towards 0.12 eV/Å. Atoms tagged 0 stayed where the potentials put them, and those tagged 2 moved as one body. The undoped stacks' and crystalline oxides' values were calculated beforehand in our DFT code, with the same PAW files. A threshold shift is the vacuum step of a blank, which is the same stack with a layer of HfO₂, less this stack's. The learned potential is poor for open 4f shells, so it melted Y in place of Dy, and only the DFT relaxation tells the two apart. There Dy is trivalent, with its 4f electrons held in the core, so their levels are left out of the gap. The blank's layer has as many cations as this one. What HSE06 adds to the blank is taken from a blank with eight. No cell was tested for whether bonds still join the silica to the hafnia.", "check_against_measurements": "At this dose the method failed its check. With La, Al and Y, mean shifts from the blank were 0.165 V off, where predicting no shift gives 0.166, though the three came out in the measured order. From the stack with no layer, which wasn't the check's zero, they were 0.05 V off. The measured values were interpolated or scaled from other doses, and the other elements and quantities are unchecked at this one. Measured with Dy alone, in other stacks: about −0.25 V from a 1 nm cap, of which an unknown share reached the interface (Van Elshocht et al., Journal of Vacuum Science and Technology B 27, 209, 2009). No measured shift was compared for In.", "limits": "There is no silicon channel, gate metal or fixed charge, and the layer was put at the interface by hand. The potentials have no explicit long-range electrostatics. PET-MAD's energies favour large dipoles more than r²SCAN's do, so it probably exaggerates differences between layers. The slab's free faces can set its gap. The melt's height is fixed by an assumed volume for each oxide, which the added thickness mostly repeats.", "note": "This is one small glass. Its step scatters from glass to glass by 0.6 to 1.2 V, depending on the layer, so only the mean of many is a prediction. A state's shares are as our DFT code divides it among the atoms, and another division would give other shares.", "caution": "Some of these results are doubtful; see the notes after them.", "zero_of_the_shifts": "The blank only adds HfO₂ to HfO₂, which should shift nothing, yet its vacuum step lies 0.21 ± 0.05 V from that of the stack with no layer, for an unknown cause. So the zero of these shifts is unsure by about that much, and those from the blank were mostly more negative than the measured ones. This layer's mean shift is negative from the blank and positive from the stack with no layer, so the calculation doesn't show which way it moves a threshold.", "threshold_shift_of_all_cells_V": {"mean": -0.118, "standard_error": 0.064, "cells": 128, "mean_from_the_stack_with_no_layer": 0.095}, "r2SCAN": {"vacuum_step_hafnia_less_silica_eV": -1.547, "slab_gap_eV": 3.935, "highest_filled_state_shares": {"O": 0.93, "Si": 0.07, "Hf": 0.0, "Dy": 0.0, "In": 0.0}, "lowest_empty_state_shares": {"O": 0.52, "Si": 0.03, "Hf": 0.27, "Dy": 0.01, "In": 0.17}, "threshold_shift_V": 0.627, "largest_force_left_eV_per_angstrom": 0.107, "dopants": {"Dy": {"effective_coordination_number": 6.91, "oxygen_bond_angstrom": 2.351, "share_of_its_oxygens_on_Si": 0.69, "share_of_its_oxygens_on_Hf": 0.62}, "In": {"effective_coordination_number": 4.87, "oxygen_bond_angstrom": 2.126, "share_of_its_oxygens_on_Si": 0.7, "share_of_its_oxygens_on_Hf": 0.6}}, "Si_O_Si_bridges": 41, "oxygens_on_one_Si": 13, "O_O_bonds": 0}, "structure_from_the_learned_potentials": {"cell_angstrom": [10.5, 10.5, 28.0], "elements": "O Si O Si O O O O O O Si O Si O O O O Si O Si O O O Si O O Si O O O O Si Si Si O O Si O Si O O O O O O O Si Si Si O Si O Si Si O Si O O O O Si O Si Si O O O O O O Si O O Hf O O Hf Hf Hf Hf O Hf O O Hf O Hf Hf Hf Hf O Hf O O O Hf O O Hf Hf O O O O O O O O O O O Hf Hf O O O O O Hf O Hf Hf O Hf Hf O O O Hf O O O O O O O Hf O O O O O O O O Dy O In O In Dy O O O", "tags": "0111001110100100101001000110011000001110001100011101000001111011111110112112122221121222211112211221122221221212112122212112111222211211111212111111111111", "positions_angstrom": [[3.092, 1.121, 7.792], [0.271, 8.793, 11.691], [5.308, 5.762, 10.02], [6.004, 9.006, 11.181], [2.183, 6.984, 6.0], [3.866, 6.94, 8.041], [1.589, 2.194, 9.768], [10.337, 7.702, 10.565], [2.961, 0.948, 11.665], [9.058, 6.115, 8.71], [2.929, 9.932, 10.996], [5.565, 9.463, 7.633], [1.804, 0.98, 8.757], [0.438, 5.166, 10.355], [3.583, 2.873, 5.978], [0.832, 9.074, 6.639], [6.322, 1.798, 9.834], [8.568, 6.41, 7.199], [2.165, 10.12, 9.572], [7.041, 9.083, 8.195], [3.903, 4.361, 8.274], [2.812, 3.044, 16.864], [1.005, 6.893, 8.312], [4.42, 4.039, 6.76], [9.868, 6.897, 6.31], [6.418, 7.499, 11.603], [6.472, 9.702, 14.17], [9.535, 0.22, 5.631], [8.294, 2.97, 8.26], [0.582, 2.05, 12.182], [4.413, 9.285, 10.885], [8.001, 0.454, 6.164], [0.483, 0.132, 6.366], [3.167, 1.306, 6.186], [6.786, 10.088, 5.426], [8.024, 4.979, 6.576], [1.821, 5.131, 11.229], [6.671, 4.886, 12.052], [7.459, 4.829, 13.454], [7.524, 7.674, 7.441], [7.779, 2.079, 5.985], [0.487, 0.898, 7.812], [6.913, 9.187, 9.817], [9.049, 5.029, 13.297], [7.997, 10.326, 7.693], [5.934, 3.531, 6.967], [3.774, 6.914, 6.396], [7.763, 2.194, 9.581], [1.967, 2.198, 11.344], [10.24, 8.509, 18.6], [7.532, 3.424, 6.909], [4.442, 6.214, 12.628], [3.947, 5.738, 9.148], [5.308, 9.598, 6.036], [4.627, 8.132, 5.685], [0.841, 7.464, 6.788], [4.285, 0.281, 5.619], [8.96, 1.998, 10.623], [6.318, 9.853, 12.551], [1.902, 8.967, 11.816], [9.726, 1.203, 11.821], [4.343, 5.45, 5.932], [10.451, 6.47, 9.5], [5.643, 6.07, 11.581], [7.205, 3.601, 14.496], [1.548, 5.821, 12.667], [8.989, 1.156, 13.257], [2.805, 5.944, 10.256], [8.043, 6.981, 16.765], [1.712, 0.873, 5.554], [1.736, 5.409, 14.212], [6.206, 0.619, 14.929], [3.675, 3.096, 20.568], [6.527, 8.284, 16.872], [9.06, 4.928, 15.943], [8.876, 8.342, 22.522], [1.24, 8.099, 17.212], [10.172, 3.091, 22.15], [2.261, 8.344, 21.05], [4.924, 3.092, 22.152], [6.396, 10.092, 20.76], [6.515, 1.445, 16.707], [10.259, 1.053, 18.32], [8.925, 6.591, 20.564], [8.918, 10.055, 18.504], [8.875, 1.344, 22.522], [10.172, 6.591, 22.15], [10.174, 10.091, 22.151], [7.509, 1.342, 21.047], [1.692, 4.884, 16.832], [2.511, 8.34, 18.969], [4.154, 3.191, 18.394], [4.987, 8.521, 18.141], [8.924, 10.09, 20.565], [3.626, 8.345, 22.526], [7.142, 4.801, 16.362], [10.187, 8.476, 13.161], [3.626, 4.848, 22.526], [2.26, 4.845, 21.051], [4.122, 6.517, 18.461], [5.134, 4.873, 18.881], [0.817, 4.842, 22.572], [3.626, 1.345, 22.525], [8.876, 4.843, 22.523], [1.147, 6.594, 20.761], [1.072, 4.035, 14.8], [8.926, 3.092, 20.564], [6.069, 8.341, 22.57], [2.205, 10.064, 17.011], [6.398, 3.091, 20.762], [7.902, 9.031, 14.602], [4.924, 10.091, 22.151], [1.357, 1.553, 17.119], [7.677, 8.284, 18.923], [6.068, 1.341, 22.573], [2.803, 6.727, 16.982], [1.147, 3.092, 20.763], [1.147, 10.094, 20.762], [7.51, 4.842, 21.047], [7.747, 1.378, 18.941], [2.259, 1.343, 21.051], [9.095, 6.7, 18.476], [10.29, 8.74, 15.988], [7.509, 8.342, 21.047], [3.617, 10.09, 18.476], [2.626, 4.82, 18.766], [5.471, 8.607, 15.001], [3.675, 10.093, 20.567], [4.923, 6.591, 22.15], [6.396, 6.591, 20.76], [3.676, 6.595, 20.566], [8.145, 4.796, 18.64], [7.494, 10.098, 17.056], [0.818, 8.342, 22.574], [8.223, 2.585, 16.662], [2.547, 1.366, 18.94], [9.124, 2.907, 18.431], [5.535, 6.358, 16.706], [0.373, 6.213, 17.77], [0.818, 1.341, 22.574], [0.355, 3.397, 17.529], [6.068, 4.841, 22.572], [6.918, 6.034, 14.489], [5.719, 3.319, 16.928], [0.971, 6.49, 15.188], [9.559, 3.125, 14.725], [4.957, 1.077, 17.972], [4.78, 6.557, 14.624], [0.231, 1.243, 15.488], [9.769, 10.119, 14.544], [9.299, 6.928, 14.726], [10.131, 10.244, 11.246], [2.494, 3.694, 11.604], [3.197, 5.264, 14.911]]}, "structure_after_r2SCAN": {"cell_angstrom": [10.5, 10.5, 28.0], "elements": "O Si O Si O O O O O O Si O Si O O O O Si O Si O O O Si O O Si O O O O Si Si Si O O Si O Si O O O O O O O Si Si Si O Si O Si Si O Si O O O O Si O Si Si O O O O O O Si O O Hf O O Hf Hf Hf Hf O Hf O O Hf O Hf Hf Hf Hf O Hf O O O Hf O O Hf Hf O O O O O O O O O O O Hf Hf O O O O O Hf O Hf Hf O Hf Hf O O O Hf O O O O O O O Hf O O O O O O O O Dy O In O In Dy O O O", "tags": "0111001110100100101001000110011000001110001100011101000001111011111110112112122221121222211112211221122221221212112122212112111222211211111212111111111111", "positions_angstrom": [[3.092, 1.121, 7.792], [0.326, 8.744, 11.66], [5.37, 5.763, 9.895], [6.011, 8.955, 11.141], [2.183, 6.984, 6.0], [3.866, 6.94, 8.041], [1.566, 2.179, 9.782], [10.351, 7.657, 10.559], [2.895, 0.927, 11.69], [9.058, 6.115, 8.71], [2.938, 9.925, 10.985], [5.565, 9.463, 7.633], [1.804, 0.98, 8.757], [0.454, 5.126, 10.306], [3.583, 2.873, 5.978], [0.832, 9.074, 6.639], [6.293, 1.66, 9.67], [8.568, 6.41, 7.199], [2.181, 10.118, 9.562], [7.041, 9.083, 8.195], [3.903, 4.361, 8.274], [3.049, 2.737, 16.583], [1.005, 6.893, 8.312], [4.42, 4.039, 6.76], [9.868, 6.897, 6.31], [6.401, 7.443, 11.574], [6.549, 9.511, 14.077], [9.535, 0.22, 5.631], [8.294, 2.97, 8.26], [0.488, 2.043, 12.169], [4.427, 9.288, 10.882], [8.001, 0.454, 6.164], [0.483, 0.132, 6.366], [3.167, 1.306, 6.186], [6.786, 10.088, 5.426], [8.024, 4.979, 6.576], [1.815, 5.122, 11.207], [6.845, 4.799, 11.788], [7.606, 4.681, 13.2], [7.524, 7.674, 7.441], [7.779, 2.079, 5.985], [0.487, 0.898, 7.812], [6.937, 9.145, 9.807], [9.19, 4.948, 13.074], [7.997, 10.326, 7.693], [5.934, 3.531, 6.967], [3.774, 6.914, 6.396], [7.731, 2.115, 9.52], [1.906, 2.183, 11.364], [10.531, 8.057, 18.531], [7.532, 3.424, 6.909], [4.554, 5.938, 12.504], [3.947, 5.738, 9.148], [5.308, 9.598, 6.036], [4.627, 8.132, 5.685], [0.841, 7.464, 6.788], [4.285, 0.281, 5.619], [8.886, 1.876, 10.601], [6.403, 9.784, 12.487], [1.951, 8.909, 11.786], [9.689, 1.098, 11.78], [4.343, 5.45, 5.932], [10.456, 6.443, 9.482], [5.745, 5.963, 11.451], [7.384, 3.426, 14.207], [1.55, 5.934, 12.58], [8.97, 0.982, 13.215], [2.835, 5.921, 10.268], [8.247, 6.733, 16.509], [1.712, 0.873, 5.554], [1.792, 5.577, 14.128], [6.335, 0.389, 14.889], [3.92, 2.769, 20.287], [6.768, 8.043, 16.664], [9.182, 4.72, 15.725], [9.12, 8.016, 22.242], [1.426, 7.82, 17.012], [10.417, 2.764, 21.87], [2.506, 8.017, 20.769], [5.169, 2.765, 21.871], [6.641, 9.765, 20.48], [6.788, 1.168, 16.656], [10.506, 0.769, 18.074], [9.169, 6.264, 20.284], [9.303, 9.64, 18.133], [9.12, 1.018, 22.242], [10.417, 6.264, 21.87], [10.418, 9.764, 21.871], [7.754, 1.015, 20.766], [1.964, 4.552, 16.662], [2.736, 8.052, 18.692], [4.379, 2.875, 18.16], [5.22, 8.236, 17.936], [9.169, 9.764, 20.284], [3.871, 8.018, 22.245], [7.271, 4.53, 16.104], [10.239, 8.427, 13.129], [3.871, 4.522, 22.246], [2.505, 4.518, 20.77], [4.375, 6.244, 18.223], [5.347, 4.57, 18.613], [1.061, 4.515, 22.292], [3.871, 1.018, 22.244], [9.121, 4.517, 22.242], [1.392, 6.267, 20.481], [1.078, 4.215, 14.686], [9.171, 2.765, 20.283], [6.314, 8.014, 22.29], [2.447, 9.76, 16.73], [6.642, 2.764, 20.481], [7.961, 8.763, 14.488], [5.168, 9.764, 21.871], [1.586, 1.245, 16.852], [7.93, 7.96, 18.637], [6.313, 1.015, 22.292], [3.004, 6.42, 16.815], [1.392, 2.765, 20.482], [1.392, 9.767, 20.482], [7.755, 4.515, 20.766], [7.974, 1.093, 18.634], [2.504, 1.016, 20.77], [9.307, 6.332, 18.204], [10.251, 8.902, 16.252], [7.754, 8.016, 20.767], [3.844, 9.792, 18.209], [2.846, 4.469, 18.557], [5.532, 8.416, 14.853], [3.92, 9.766, 20.286], [5.168, 6.264, 21.87], [6.641, 6.265, 20.479], [3.92, 6.268, 20.286], [8.353, 4.47, 18.415], [7.723, 9.808, 16.858], [1.063, 8.015, 22.294], [8.461, 2.334, 16.38], [2.759, 1.056, 18.665], [9.362, 2.587, 18.165], [5.743, 6.088, 16.48], [0.571, 5.877, 17.454], [1.063, 1.014, 22.294], [0.585, 3.097, 17.258], [6.313, 4.514, 22.292], [7.048, 5.854, 14.255], [5.938, 3.022, 16.707], [1.113, 6.801, 14.999], [9.746, 2.977, 14.505], [5.188, 0.817, 17.862], [4.914, 6.401, 14.458], [0.482, 1.098, 15.192], [9.8, 9.991, 14.516], [9.347, 6.727, 14.495], [10.203, 10.19, 11.186], [2.417, 3.679, 11.651], [3.25, 5.216, 14.717]]}, "notes_on_the_results": {"known_limit": "Where our DFT code holds a lanthanide's 4f shell in the core, it uses pslibrary's PAW files with an added f projector. That projector was set by agreement with VASP, so a repeat in VASP isn't wholly independent. "}, "run_times": ["melt and quench of 2 cells with the learned potential PET-MAD, 64 runs (154 atoms): 1,740 to 5,097 s each on 4 vCPUs (AMD EPYC, Intel Xeon).", "r²SCAN relaxation in our DFT code, 128 runs (154 atoms): 79 to 1,364 s each on 16 vCPUs (AMD EPYC, Intel Xeon).", "HSE06 single point in our DFT code, 4 runs (154 atoms): 399 to 471 s each on 16 vCPUs (AMD EPYC)."]}